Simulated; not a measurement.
{"subject": "Diffusion of Ru along the Σ9 (114)[1-10] symmetric tilt boundary of Rh (fcc)", "series": ["Solutes and the host's own atoms diffusing along the Σ9 (114)[1-10] symmetric tilt boundary of Rh (fcc), in which the moving element changes", "Diffusion of Ru along grain boundaries of Rh (fcc), in which the boundary changes", "Diffusion of Ru along the Σ9 (114)[1-10] symmetric tilt boundary of metals, in which the host changes"], "method": "Plane-wave PAW r²SCAN, at a cutoff of 450 eV, with no spin–orbit coupling, zero-point energy, tunnelling or entropy. The periodic cell has 216 sites and one defect, 10.7 Å from its images. Its size is fixed, as are the atoms at its second boundary, 12.3 Å away. The perfect crystal's cell has 108 sites, and meshes that are about as dense. A learned potential proposed the defect's forms and the hops between them, some of several atoms at once, within about 4.5 Å of the boundary. An optimiser of ours then relaxed on r²SCAN's forces the forms that might be lowest, and the forms and saddles of the lowest routes, aiming at 0.03 eV/Å, on 4 k-points and with a Gaussian smearing of 0.25 eV. Those runs had no spin. It passed by those of the host's hops that the potential, corrected by the case's DFT results, put about 0.3 eV or more under their route's top. For some lesser hop it found only a path that stays under the route's top, and no saddle. Hops in which atoms pass from site to site in a ring round the cell were left out. Each relaxed hop was traced from end to end, in steps that move no atom by more than about 1 Å, so a short one may have no points but its ends and its top. No frequencies were calculated. Each energy is a single point on 20 k-points, with a search for lower electronic states, extrapolated from a smearing of 0.15 eV. There the program solves a few k-points and interpolates to the rest, and the search's trials take a coarser mesh. The other methods are such single points on r²SCAN's deciding structures, on 20 k-points, scaled to their own volume of Rh: PBEsol (360 eV, lengths × 0.9943) and RPBE (360 eV, lengths × 1.0142). Lengths, charges and moments are r²SCAN's. A route is a chain of hops that carries Ru on without end, at least partly along the named direction, and its migration barrier is its highest point over that defect's lowest form. A guest and its vacancy or extra atom travel together, within about half the cell's width, so routes on which they part are left out. Each activation energy counts from the lowest state in its own cell, so where the boundary binds the mover it can have a higher one than the crystal and still carry more. An activation energy adds the cost of forming that defect from the lowest state of Ru in the same cell, with the host's atoms taken from or given to the perfect crystal.", "known_errors": "In random cases without a gap, a second search, twice as hard and on another potential, changed the easiest direction's value by 0.03 eV on average (2% of the mean value), and by over 0.1 eV in 4 of 32, and the other direction's by 0.02 eV on average (1% of the mean value), and by over 0.1 eV in 3 of 32. In tests, mostly of metals' grain boundaries, a new search in a cell of about twice the area changed the easiest direction's value by 0.15 eV on average (8% of the mean value), and by over 0.1 eV in 7 of 12, and the other direction's by 0.13 eV on average (6% of the mean value), and by over 0.1 eV in 3 of 11. One ordered boundary or interface at 0 K isn't a real one, which is more disordered and has many routes.", "lab_check": "This sort missed its lab check, of activation energies in metals. Differences between guests in one metal were off by 0.41 eV, or 148% of their measured size. Differences between metals' self-diffusion were off by 0.50 eV, or 54% of their measured size. Most guests' measurements are of the triple product, which includes segregation, and were compared with the route's top over the guest in the perfect crystal. The median of three of our higher-energy boundaries stood for a polycrystal. Each was taken in its easiest direction, though a real polycrystal needs the harder ones too.", "clean_boundary": {"method": "r²SCAN", "crystal": "fcc", "sigma": 9, "disorientation_deg": 38.94, "energy_J_m2": 1.258, "excess_volume_A": 0.16, "work_of_separation_J_m2": 4.35, "roomiest_hole_radius_A": 2.01, "roomiest_hole_radius_in_the_bulk_A": 1.9, "repeat_in_coincidence_cells": 1, "found_by": "A search of 1,774 trials on interatomic potentials, ranked by the learned PET-MAD, varied the grains' slide, the boundary's number of atoms and its repeat, at the crystal's composition. r²SCAN relaxed the lowest candidates, and this is the lowest of those that ended soundly, or the simplest that ties with it. Another form lies within 3% of its energy."}, "doubts": ["Some of these results are doubtful; see the notes after them."], "in_the_perfect_crystal": [{"defect": "Ru on a site", "searched": {"PET-MAD": {"starts": 5, "forms": 1}, "r²SCAN": {"forms": 1}}, "forms": [{"form": "A", "Ru": {"neighbours_A": {"Rh": [2.67, 2.67, 2.67, 2.67, 2.67, 2.67, 2.67, 2.67, 2.67, 2.67, 2.67, 2.67]}, "next_atom_beyond_those_A": 3.8, "Voronoi_volume_A3": 13.5, "from_the_nearest_Rh_site_A": 0.0, "Bader_charge_e": 0.25}, "over_the_lowest_form_eV": {"r²SCAN": 0.0}}], "lowest_form_over_the_lowest_state_of_Ru_here_eV": {"r²SCAN": 0.0, "PBEsol": 0.0, "RPBE": 0.0}}, {"defect": "Ru in place of Rh, with one Rh vacancy", "searched": {"PET-MAD": {"starts": 20, "forms": 5, "paths": 11}, "r²SCAN": {"forms": 5, "paths": 1}}, "forms": [{"form": "A", "Ru": {"neighbours_A": {"Rh": [2.66, 2.66, 2.66, 2.66, 2.67, 2.67, 2.68, 2.68, 2.68, 2.68, 2.69, 2.69]}, "next_atom_beyond_those_A": 3.79, "Voronoi_volume_A3": 13.6, "from_the_nearest_Rh_site_A": 0.02, "Bader_charge_e": 0.26}, "emptiest_Rh_site_before_it_was_emptied": {"neighbours_A": {"Rh": [2.69, 2.69, 2.69, 2.69, 2.69, 2.69, 2.69, 2.69, 2.69, 2.69, 2.69, 2.69]}, "next_atom_beyond_those_A": 3.8, "Voronoi_volume_A3": 13.7}, "nearest_atom_to_that_site_now_A": 2.64, "Ru_to_that_A": 5.35, "over_the_lowest_form_eV": {"r²SCAN": 0.0}}, {"form": "B", "Ru": {"neighbours_A": {"Rh": [2.66, 2.66, 2.66, 2.66, 2.67, 2.67, 2.67, 2.67, 2.69, 2.69, 2.69, 2.69]}, "next_atom_beyond_those_A": 3.8, "Voronoi_volume_A3": 13.5, "from_the_nearest_Rh_site_A": 0.02, "Bader_charge_e": 0.23}, "emptiest_Rh_site_before_it_was_emptied": {"neighbours_A": {"Rh": [2.69, 2.69, 2.69, 2.69, 2.69, 2.69, 2.69, 2.69, 2.69, 2.69, 2.69, 2.69]}, "next_atom_beyond_those_A": 3.8, "Voronoi_volume_A3": 13.7}, "nearest_atom_to_that_site_now_A": 2.64, "Ru_to_that_A": 3.78, "over_the_lowest_form_eV": {"r²SCAN": 0.02}}, {"form": "C", "Ru": {"neighbours_A": {"Rh": [2.67, 2.67, 2.67, 2.67, 2.67, 2.67, 2.67, 2.68, 2.68, 2.68, 2.69, 2.69]}, "next_atom_beyond_those_A": 3.8, "Voronoi_volume_A3": 13.5, "from_the_nearest_Rh_site_A": 0.0, "Bader_charge_e": 0.24}, "emptiest_Rh_site_before_it_was_emptied": {"neighbours_A": {"Rh": [2.69, 2.69, 2.69, 2.69, 2.69, 2.69, 2.69, 2.69, 2.69, 2.69, 2.69, 2.69]}, "next_atom_beyond_those_A": 3.8, "Voronoi_volume_A3": 13.7}, "nearest_atom_to_that_site_now_A": 2.64, "Ru_to_that_A": 4.65, "over_the_lowest_form_eV": {"r²SCAN": 0.05}}, {"form": "D", "Ru": {"neighbours_A": {"Rh": [2.63, 2.64, 2.64, 2.64, 2.66, 2.66, 2.66, 2.68, 2.68, 2.68, 2.68]}, "next_atom_beyond_those_A": 3.76, "Voronoi_volume_A3": 14.3, "from_the_nearest_Rh_site_A": 0.01, "Bader_charge_e": 0.25}, "emptiest_Rh_site_before_it_was_emptied": {"neighbours_A": {"Rh": [2.69, 2.69, 2.69, 2.69, 2.69, 2.69, 2.69, 2.69, 2.69, 2.69, 2.69, 2.69]}, "next_atom_beyond_those_A": 3.8, "Voronoi_volume_A3": 13.7}, "nearest_atom_to_that_site_now_A": 2.63, "Ru_to_that_A": 2.67, "over_the_lowest_form_eV": {"r²SCAN": 0.08}}], "lowest_form_over_the_lowest_state_of_Ru_here_eV": {"r²SCAN": 1.79, "PBEsol": 2.03, "RPBE": 1.68}, "main_hops": [{"hop": 1, "between_forms": ["D", "D"], "atoms_that_move_A": [["Ru", 2.66]], "Ru_at_the_top": {"neighbours_A": {"Rh": [2.44, 2.44, 2.44, 2.44, 2.88, 2.89, 2.9, 2.9]}, "next_atom_beyond_those_A": 3.53, "Voronoi_volume_A3": 17.0, "Bader_charge_e": 0.4, "moment_muB": 1.63}, "top_over_its_two_ends_eV": {"r²SCAN": [2.04, 2.04]}, "top_over_the_lowest_form_eV": {"r²SCAN": 2.12}}], "lowest_route_in_any_direction": {"hops_in_a_repeat": 4, "repeat_A": 2.69, "highest_hop": 1, "migration_barrier_eV": {"r²SCAN": 2.12, "PBEsol": 2.41, "RPBE": 2.08}}}, {"defect": "Ru as an interstitial, or on a site beside an interstitial Rh atom", "not_calculated": "The learned potential put this defect's forms, and any routes that it found, over 1 eV above another's."}], "at_the_boundary": [{"defect": "Ru on a site", "searched": {"PET-MAD": {"starts": 26, "forms": 10}, "r²SCAN": {"forms": 10}}, "forms": [{"form": "A", "Ru": {"height_A": 1.07, "neighbours_A": {"Rh": [2.55, 2.57, 2.57, 2.66, 2.66, 2.68, 2.68, 2.8, 2.8, 2.82, 2.82, 2.86]}, "next_atom_beyond_those_A": 3.65, "Voronoi_volume_A3": 13.9, "from_the_nearest_Rh_site_A": 0.02, "Bader_charge_e": 0.24}, "over_the_lowest_form_eV": {"r²SCAN": 0.0}}, {"form": "B", "Ru": {"height_A": 3.36, "neighbours_A": {"Rh": [2.64, 2.64, 2.65, 2.65, 2.66, 2.66, 2.67, 2.67, 2.69, 2.69, 2.71, 2.75]}, "next_atom_beyond_those_A": 3.8, "Voronoi_volume_A3": 13.5, "from_the_nearest_Rh_site_A": 0.01, "Bader_charge_e": 0.25}, "over_the_lowest_form_eV": {"r²SCAN": 0.02}}, {"form": "C", "Ru": {"height_A": 2.24, "neighbours_A": {"Rh": [2.55, 2.6, 2.62, 2.62, 2.62, 2.63, 2.63, 2.66, 2.66, 2.67, 2.67]}, "next_atom_beyond_those_A": 3.66, "Voronoi_volume_A3": 13.5, "from_the_nearest_Rh_site_A": 0.02, "Bader_charge_e": 0.26}, "over_the_lowest_form_eV": {"r²SCAN": 0.04}}], "lowest_form_over_the_lowest_state_of_Ru_here_eV": {"r²SCAN": 0.0, "PBEsol": 0.0, "RPBE": 0.0}}, {"defect": "Ru in place of Rh, with one Rh vacancy", "searched": {"PET-MAD": {"starts": 242, "forms": 224, "paths": 340}, "r²SCAN": {"forms": 33, "paths": 8, "further_tops_looked_at": 9}}, "forms": [{"form": "A", "Ru": {"height_A": 0.65, "neighbours_A": {"Rh": [2.55, 2.55, 2.55, 2.59, 2.62, 2.62, 2.67, 2.67, 2.69, 2.69, 2.98]}, "next_atom_beyond_those_A": 3.62, "Voronoi_volume_A3": 13.7, "from_the_nearest_Rh_site_A": 0.02, "Bader_charge_e": 0.27}, "emptiest_Rh_site_before_it_was_emptied": {"height_A": 0.66, "neighbours_A": {"Rh": [2.57, 2.58, 2.58, 2.6, 2.63, 2.63, 2.69, 2.69, 2.71, 2.71, 3.01]}, "next_atom_beyond_those_A": 3.61, "Voronoi_volume_A3": 13.9}, "nearest_atom_to_that_site_now_A": 2.48, "Ru_to_that_A": 5.37, "over_the_lowest_form_eV": {"r²SCAN": 0.0}}, {"form": "B", "Ru": {"height_A": 1.04, "neighbours_A": {"Rh": [2.56, 2.58, 2.58, 2.66, 2.66, 2.68, 2.69, 2.76, 2.76, 2.8, 2.87, 2.87]}, "next_atom_beyond_those_A": 3.69, "Voronoi_volume_A3": 13.9, "from_the_nearest_Rh_site_A": 0.1, "Bader_charge_e": 0.25}, "emptiest_Rh_site_before_it_was_emptied": {"height_A": 3.2, "neighbours_A": {"Rh": [2.57, 2.62, 2.62, 2.62, 2.63, 2.63, 2.64, 2.64, 2.69, 2.69, 2.69]}, "next_atom_beyond_those_A": 3.63, "Voronoi_volume_A3": 13.6}, "nearest_atom_to_that_site_now_A": 2.42, "Ru_to_that_A": 5.12, "over_the_lowest_form_eV": {"r²SCAN": 0.0}}, {"form": "C", "Ru": {"height_A": 3.33, "neighbours_A": {"Rh": [2.64, 2.64, 2.64, 2.65, 2.65, 2.67, 2.68, 2.69, 2.69, 2.7, 2.7, 2.76]}, "next_atom_beyond_those_A": 3.81, "Voronoi_volume_A3": 13.5, "from_the_nearest_Rh_site_A": 0.04, "Bader_charge_e": 0.26}, "emptiest_Rh_site_before_it_was_emptied": {"height_A": 0.66, "neighbours_A": {"Rh": [2.57, 2.58, 2.58, 2.6, 2.63, 2.63, 2.69, 2.69, 2.71, 2.71, 3.01]}, "next_atom_beyond_those_A": 3.61, "Voronoi_volume_A3": 13.9}, "nearest_atom_to_that_site_now_A": 2.48, "Ru_to_that_A": 5.08, "over_the_lowest_form_eV": {"r²SCAN": 0.03}}, {"form": "D", "Ru": {"height_A": 0.67, "neighbours_A": {"Rh": [2.51, 2.52, 2.55, 2.56, 2.58, 2.62, 2.63, 2.64, 2.67, 3.03]}, "next_atom_beyond_those_A": 3.61, "Voronoi_volume_A3": 14.3, "from_the_nearest_Rh_site_A": 0.04, "Bader_charge_e": 0.25}, "emptiest_Rh_site_before_it_was_emptied": {"height_A": 0.66, "neighbours_A": {"Rh": [2.57, 2.58, 2.58, 2.6, 2.63, 2.63, 2.69, 2.69, 2.71, 2.71, 3.01]}, "next_atom_beyond_those_A": 3.61, "Voronoi_volume_A3": 13.9}, "nearest_atom_to_that_site_now_A": 2.45, "Ru_to_that_A": 2.72, "over_the_lowest_form_eV": {"r²SCAN": 0.06}}, {"form": "E", "Ru": {"height_A": 0.68, "neighbours_A": {"Rh": [2.53, 2.54, 2.55, 2.57, 2.61, 2.63, 2.67, 2.67, 2.68, 2.69, 3.03]}, "next_atom_beyond_those_A": 3.59, "Voronoi_volume_A3": 13.6, "from_the_nearest_Rh_site_A": 0.04, "Bader_charge_e": 0.24}, "emptiest_Rh_site_before_it_was_emptied": {"height_A": 3.2, "neighbours_A": {"Rh": [2.57, 2.62, 2.62, 2.62, 2.63, 2.63, 2.64, 2.64, 2.69, 2.69, 2.69]}, "next_atom_beyond_those_A": 3.63, "Voronoi_volume_A3": 13.6}, "nearest_atom_to_that_site_now_A": 2.4, "Ru_to_that_A": 3.69, "over_the_lowest_form_eV": {"r²SCAN": 0.08}}, {"form": "F", "Ru": {"height_A": 1.09, "neighbours_A": {"Rh": [2.52, 2.55, 2.55, 2.64, 2.65, 2.66, 2.68, 2.76, 2.76, 2.83, 2.86]}, "next_atom_beyond_those_A": 3.6, "Voronoi_volume_A3": 14.4, "from_the_nearest_Rh_site_A": 0.04, "Bader_charge_e": 0.24}, "emptiest_Rh_site_before_it_was_emptied": {"height_A": 0.06, "neighbours_A": {"Rh": [2.59, 2.59, 2.63, 2.63, 2.67, 2.67, 2.69, 2.69, 2.83, 2.83, 2.85, 2.85]}, "next_atom_beyond_those_A": 3.61, "Voronoi_volume_A3": 14.0}, "nearest_atom_to_that_site_now_A": 2.48, "Ru_to_that_A": 2.87, "over_the_lowest_form_eV": {"r²SCAN": 0.18}}, {"form": "G", "Ru": {"height_A": 0.05, "neighbours_A": {"Rh": [2.56, 2.57, 2.59, 2.6, 2.61, 2.63, 2.66, 2.68, 2.75, 2.82, 2.83]}, "next_atom_beyond_those_A": 3.54, "Voronoi_volume_A3": 14.2, "from_the_nearest_Rh_site_A": 0.02, "Bader_charge_e": 0.23}, "emptiest_Rh_site_before_it_was_emptied": {"height_A": 1.08, "neighbours_A": {"Rh": [2.57, 2.58, 2.58, 2.67, 2.67, 2.69, 2.69, 2.83, 2.83, 2.83, 2.83, 2.9]}, "next_atom_beyond_those_A": 3.63, "Voronoi_volume_A3": 14.1}, "nearest_atom_to_that_site_now_A": 2.45, "Ru_to_that_A": 2.84, "over_the_lowest_form_eV": {"r²SCAN": 0.22}}, {"form": "H", "Ru": {"height_A": 0.75, "neighbours_A": {"Rh": [2.47, 2.57, 2.57, 2.58, 2.58, 2.67, 2.67, 2.68, 2.68, 3.08]}, "next_atom_beyond_those_A": 3.57, "Voronoi_volume_A3": 14.8, "from_the_nearest_Rh_site_A": 0.11, "Bader_charge_e": 0.26, "moment_muB": 0.55}, "emptiest_Rh_site_before_it_was_emptied": {"height_A": 3.2, "neighbours_A": {"Rh": [2.57, 2.62, 2.62, 2.62, 2.63, 2.63, 2.64, 2.64, 2.69, 2.69, 2.69]}, "next_atom_beyond_those_A": 3.63, "Voronoi_volume_A3": 13.6}, "nearest_atom_to_that_site_now_A": 2.47, "Ru_to_that_A": 2.47, "over_the_lowest_form_eV": {"r²SCAN": 0.26}}, {"form": "I", "Ru": {"height_A": 1.05, "neighbours_A": {"Rh": [2.43, 2.43, 2.48, 2.53, 2.53, 2.56, 2.56]}, "next_atom_beyond_those_A": 3.48, "Voronoi_volume_A3": 15.9, "from_the_nearest_Rh_site_A": 1.4, "Bader_charge_e": 0.31, "moment_muB": 0.44}, "emptiest_Rh_site_before_it_was_emptied": {"height_A": 0.66, "neighbours_A": {"Rh": [2.57, 2.58, 2.58, 2.6, 2.63, 2.63, 2.69, 2.69, 2.71, 2.71, 3.01]}, "next_atom_beyond_those_A": 3.61, "Voronoi_volume_A3": 13.9}, "nearest_atom_to_that_site_now_A": 1.41, "Ru_to_that_A": 1.41, "over_the_lowest_form_eV": {"r²SCAN": 1.08}}], "lowest_form_over_the_lowest_state_of_Ru_here_eV": {"r²SCAN": 1.29, "PBEsol": 1.48, "RPBE": 1.2}, "main_hops": [{"hop": 1, "between_forms": ["D", "I"], "atoms_that_move_A": [["Ru", 1.43]], "Ru_at_the_top": {"height_A": 0.95, "neighbours_A": {"Rh": [2.42, 2.43, 2.48, 2.49, 2.53, 2.76, 2.84]}, "next_atom_beyond_those_A": 3.13, "Voronoi_volume_A3": 16.0, "Bader_charge_e": 0.31, "moment_muB": 0.86}, "top_over_its_two_ends_eV": {"r²SCAN": [1.12, 0.1]}, "top_over_the_lowest_form_eV": {"r²SCAN": 1.18}}, {"hop": 2, "between_forms": ["E", "H"], "atoms_that_move_A": [["Rh", 2.7]], "Rh_at_the_top": {"height_A": 2.92, "neighbours_A": {"Rh": [2.43, 2.45, 2.54, 2.56, 2.56, 2.74], "Ru": [2.69]}, "next_atom_beyond_those_A": 3.03, "Voronoi_volume_A3": 16.1, "Bader_charge_e": 0.04}, "top_over_its_two_ends_eV": {"r²SCAN": [1.23, 1.06]}, "top_over_the_lowest_form_eV": {"r²SCAN": 1.32}}, {"hop": 3, "between_forms": ["F", "G"], "atoms_that_move_A": [["Ru", 2.88]], "Ru_at_the_top": {"height_A": 0.52, "neighbours_A": {"Rh": [2.4, 2.44, 2.46, 2.55, 2.63, 2.77, 2.8, 2.89, 3.09]}, "next_atom_beyond_those_A": 3.47, "Voronoi_volume_A3": 16.4, "Bader_charge_e": 0.31, "moment_muB": 0.93}, "top_over_its_two_ends_eV": {"r²SCAN": [1.48, 1.44]}, "top_over_the_lowest_form_eV": {"r²SCAN": 1.67}}], "lowest_route_along_[1-10]": {"hops_in_a_repeat": 6, "repeat_A": {"[1-10]": 2.69, "[22-1]": 0.0}, "highest_hop": 2, "migration_barrier_eV": {"r²SCAN": 1.32, "PBEsol": 1.37, "RPBE": 1.2}}, "lowest_route_along_[22-1]": {"hops_in_a_repeat": 18, "repeat_A": {"[1-10]": 2.69, "[22-1]": 11.4}, "highest_hop": 3, "migration_barrier_eV": {"r²SCAN": 1.67, "PBEsol": 1.83, "RPBE": 1.59}}}, {"defect": "Ru as an interstitial, or on a site beside an interstitial Rh atom", "searched": {"PET-MAD": {"starts": 167, "forms": 64, "paths": 1593}, "r²SCAN": {"forms": 13, "paths": 6, "further_tops_looked_at": 12}}, "forms": [{"form": "A", "Ru": {"height_A": 1.66, "neighbours_A": {"Rh": [2.26, 2.29, 2.39, 2.57, 2.72, 2.75, 2.77, 2.8, 2.89]}, "next_atom_beyond_those_A": 3.19, "Voronoi_volume_A3": 13.6, "from_the_nearest_Rh_site_A": 1.29, "Bader_charge_e": 0.26}, "host_atoms_well_off_their_sites": 1, "over_the_lowest_form_eV": {"r²SCAN": 0.0}}, {"form": "B", "Ru": {"height_A": 1.07, "neighbours_A": {"Rh": [2.3, 2.3, 2.33, 2.49, 2.54, 2.67, 2.77, 2.87]}, "next_atom_beyond_those_A": 3.01, "Voronoi_volume_A3": 13.1, "from_the_nearest_Rh_site_A": 1.43, "Bader_charge_e": 0.26}, "host_atoms_well_off_their_sites": 1, "over_the_lowest_form_eV": {"r²SCAN": 0.06}}, {"form": "C", "Ru": {"height_A": 0.69, "neighbours_A": {"Rh": [2.39, 2.47, 2.5, 2.59, 2.6, 2.61, 2.64, 2.67, 2.73, 2.93, 3.03]}, "next_atom_beyond_those_A": 3.61, "Voronoi_volume_A3": 13.2, "from_the_nearest_Rh_site_A": 0.59, "Bader_charge_e": 0.26}, "Rh_atom_farthest_off_a_site": {"height_A": 1.96, "neighbours_A": {"Rh": [2.3, 2.33, 2.6, 2.75, 2.78, 2.83], "Ru": [2.39]}, "next_atom_beyond_those_A": 2.9, "Voronoi_volume_A3": 14.2, "from_the_nearest_Rh_site_A": 1.23}, "Ru_to_that_A": 2.39, "host_atoms_well_off_their_sites": 2, "over_the_lowest_form_eV": {"r²SCAN": 0.06}}, {"form": "D", "Ru": {"height_A": 0.23, "neighbours_A": {"Rh": [2.4, 2.52, 2.54, 2.62, 2.63, 2.64, 2.66, 2.68, 2.71, 2.71, 2.79]}, "next_atom_beyond_those_A": 3.22, "Voronoi_volume_A3": 13.1, "from_the_nearest_Rh_site_A": 0.47, "Bader_charge_e": 0.22}, "Rh_atom_farthest_off_a_site": {"height_A": 1.79, "neighbours_A": {"Rh": [2.29, 2.33, 2.57, 2.68, 2.76, 2.82, 2.85], "Ru": [2.4]}, "next_atom_beyond_those_A": 3.07, "Voronoi_volume_A3": 14.0, "from_the_nearest_Rh_site_A": 1.2}, "Ru_to_that_A": 2.4, "host_atoms_well_off_their_sites": 2, "over_the_lowest_form_eV": {"r²SCAN": 0.11}}, {"form": "E", "Ru": {"height_A": 0.71, "neighbours_A": {"Rh": [2.35, 2.44, 2.54, 2.58, 2.58, 2.68, 2.68, 2.71, 2.71, 2.93, 2.93]}, "next_atom_beyond_those_A": 3.59, "Voronoi_volume_A3": 13.3, "from_the_nearest_Rh_site_A": 0.58, "Bader_charge_e": 0.24}, "Rh_atom_farthest_off_a_site": {"height_A": 1.45, "neighbours_A": {"Rh": [2.28, 2.28, 2.49, 2.61, 2.61], "Ru": [2.35]}, "next_atom_beyond_those_A": 3.08, "Voronoi_volume_A3": 13.9, "from_the_nearest_Rh_site_A": 1.61}, "Ru_to_that_A": 2.35, "host_atoms_well_off_their_sites": 1, "over_the_lowest_form_eV": {"r²SCAN": 0.18}}, {"form": "F", "Ru": {"height_A": 0.13, "neighbours_A": {"Rh": [2.63, 2.64, 2.65, 2.66, 2.67, 2.67, 2.68, 2.69, 2.72, 2.8, 2.81, 2.85]}, "next_atom_beyond_those_A": 3.38, "Voronoi_volume_A3": 14.0, "from_the_nearest_Rh_site_A": 0.14, "Bader_charge_e": 0.22}, "Rh_atom_farthest_off_a_site": {"height_A": 1.05, "neighbours_A": {"Rh": [2.34, 2.34, 2.35, 2.49, 2.56, 2.66, 2.78, 2.9]}, "next_atom_beyond_those_A": 2.99, "Voronoi_volume_A3": 13.4, "from_the_nearest_Rh_site_A": 1.44}, "Ru_to_that_A": 5.08, "host_atoms_well_off_their_sites": 2, "over_the_lowest_form_eV": {"r²SCAN": 0.18}}, {"form": "G", "Ru": {"height_A": 0.08, "neighbours_A": {"Rh": [2.59, 2.6, 2.61, 2.62, 2.62, 2.66, 2.67, 2.67, 2.68, 2.79, 2.89, 3.21, 3.3]}, "next_atom_beyond_those_A": 3.71, "Voronoi_volume_A3": 14.0, "from_the_nearest_Rh_site_A": 0.23, "Bader_charge_e": 0.22}, "Rh_atom_farthest_off_a_site": {"height_A": 2.14, "neighbours_A": {"Rh": [2.28, 2.33, 2.44, 2.55, 2.64, 2.78]}, "next_atom_beyond_those_A": 2.92, "Voronoi_volume_A3": 14.3, "from_the_nearest_Rh_site_A": 1.21}, "Ru_to_that_A": 5.91, "host_atoms_well_off_their_sites": 2, "over_the_lowest_form_eV": {"r²SCAN": 0.22}}], "lowest_form_over_the_lowest_state_of_Ru_here_eV": {"r²SCAN": 2.88, "PBEsol": 3.37, "RPBE": 2.73}, "main_hops": [{"hop": 1, "between_forms": ["one that isn't listed", "C"], "atoms_that_move_A": [["Rh", 2.31], ["Rh", 1.96], ["Rh", 1.33], ["Rh", 1.18], ["Ru", 1.01]], "Ru_at_the_top": {"height_A": 1.12, "neighbours_A": {"Rh": [2.5, 2.51, 2.59, 2.59, 2.61, 2.62, 2.69, 2.7, 2.82, 2.92]}, "next_atom_beyond_those_A": 3.13, "Voronoi_volume_A3": 14.1, "Bader_charge_e": 0.25}, "top_over_the_lowest_form_eV": {"r²SCAN": 0.52}}, {"hop": 2, "between_forms": ["D", "E"], "atoms_that_move_A": [["Ru", 1.98], ["Rh", 1.74], ["Rh", 1.61], ["Rh", 1.22]], "Ru_at_the_top": {"height_A": 0.67, "neighbours_A": {"Rh": [2.33, 2.38, 2.46, 2.51, 2.54, 2.65, 2.68, 2.83]}, "next_atom_beyond_those_A": 2.95, "Voronoi_volume_A3": 13.5, "Bader_charge_e": 0.28, "moment_muB": 0.56}, "top_over_its_two_ends_eV": {"r²SCAN": [0.42, 0.36]}, "top_over_the_lowest_form_eV": {"r²SCAN": 0.53}}, {"hop": 3, "between_forms": ["one that isn't listed", "C"], "atoms_that_move_A": [["Ru", 1.64], ["Rh", 1.4], ["Rh", 1.19], ["Rh", 1.1]], "Ru_at_the_top": {"height_A": 0.67, "neighbours_A": {"Rh": [2.33, 2.38, 2.46, 2.51, 2.54, 2.65, 2.68, 2.83]}, "next_atom_beyond_those_A": 2.95, "Voronoi_volume_A3": 13.5, "Bader_charge_e": 0.28, "moment_muB": 0.56}, "top_over_the_lowest_form_eV": {"r²SCAN": 0.54}}, {"hop": 4, "between_forms": ["A", "F"], "atoms_that_move_A": [["Rh", 2.22], ["Rh", 2.14], ["Ru", 1.74], ["Rh", 1.14], ["Rh", 1.12], ["Rh", 0.83]], "Ru_at_the_top": {"height_A": 0.4, "neighbours_A": {"Rh": [2.48, 2.49, 2.53, 2.55, 2.59, 2.62, 2.7, 2.74, 2.81, 2.83, 2.89, 3.09]}, "next_atom_beyond_those_A": 3.66, "Voronoi_volume_A3": 13.4, "Bader_charge_e": 0.23}, "top_over_its_two_ends_eV": {"r²SCAN": [0.56, 0.37]}, "top_over_the_lowest_form_eV": {"r²SCAN": 0.56}}, {"hop": 5, "between_forms": ["F", "G"], "atoms_that_move_A": [["Rh", 2.21], ["Rh", 2.12], ["Rh", 1.79], ["Rh", 1.37], ["Rh", 1.29], ["Rh", 1.03]], "Rh_at_the_top": {"height_A": 1.37, "neighbours_A": {"Rh": [2.35, 2.39, 2.39, 2.47, 2.62, 2.7, 2.72, 2.79, 2.92]}, "next_atom_beyond_those_A": 3.25, "Voronoi_volume_A3": 13.5, "Bader_charge_e": 0.0}, "top_over_its_two_ends_eV": {"r²SCAN": [0.43, 0.39]}, "top_over_the_lowest_form_eV": {"r²SCAN": 0.61}}], "lowest_route_along_[1-10]": {"hops_in_a_repeat": 4, "repeat_A": {"[1-10]": 2.69, "[22-1]": 0.0}, "highest_hop": 2, "migration_barrier_eV": {"r²SCAN": 0.53, "PBEsol": 0.53, "RPBE": 0.49}}, "lowest_route_along_[22-1]": {"hops_in_a_repeat": 16, "repeat_A": {"[1-10]": 2.69, "[22-1]": 11.4}, "highest_hop": 5, "migration_barrier_eV": {"r²SCAN": 0.61, "PBEsol": 0.59, "RPBE": 0.57}}}], "result": {"in the perfect crystal": {"carried_in_r²SCAN_by": "Ru in place of Rh, with one Rh vacancy", "activation_energy_eV": {"r²SCAN": 3.91, "PBEsol": 4.44, "RPBE": 3.76}}, "along [1-10]": {"carried_in_r²SCAN_by": "Ru in place of Rh, with one Rh vacancy", "activation_energy_eV": {"r²SCAN": 2.61, "PBEsol": 2.85, "RPBE": 2.4}}, "along [22-1]": {"carried_in_r²SCAN_by": "Ru in place of Rh, with one Rh vacancy", "activation_energy_eV": {"r²SCAN": 2.96, "PBEsol": 3.31, "RPBE": 2.79}}, "segregation_energy_eV_negative_if_bound": {"r²SCAN": -0.06, "PBEsol": -0.06, "RPBE": -0.04}, "easiest_top_over_the_lowest_state_in_the_perfect_crystal_eV": {"r²SCAN": 2.55, "PBEsol": 2.79, "RPBE": 2.36}, "easiest_direction_less_the_perfect_crystal_eV": {"r²SCAN": -1.31, "PBEsol": -1.59, "RPBE": -1.35}, "agreement": "The methods agree on the sign. In r²SCAN, PBEsol and RPBE the activation energy is lower along the boundary. They span 0.28 eV, or 18% of the largest.", "with_the_segregation_energy_counted": {"about": "That difference plus the segregation energy is the change in the activation energy of the flux of Ru, while it's dilute and in equilibrium with the perfect crystal. A strongly bound one soon fills its sites, and then gains less.", "easiest_direction_less_the_perfect_crystal_eV": {"r²SCAN": -1.36, "PBEsol": -1.64, "RPBE": -1.39}, "agreement": "The methods agree on the sign. In r²SCAN, PBEsol and RPBE that flux has a lower activation energy along the boundary. They span 0.28 eV, or 17% of the largest."}, "log10_rates": {"about": "The common logarithm of (kT/h) exp(−E/kT), per second, with that activation energy as E. The prefactor is assumed, and entropies and correlation are left out, so it may be off by a few powers of ten.", "at_100_C": {"easiest direction": {"r²SCAN": -22.4, "PBEsol": -25.6, "RPBE": -19.5, "spread": 6.1}, "perfect crystal": {"r²SCAN": -39.9, "PBEsol": -47.1, "RPBE": -37.9, "spread": 9.2}}, "at_400_C": {"easiest direction": {"r²SCAN": -6.4, "PBEsol": -8.2, "RPBE": -4.8, "spread": 3.4}, "perfect crystal": {"r²SCAN": -16.1, "PBEsol": -20.1, "RPBE": -15.0, "spread": 5.1}}}}, "structures": {"of": "Ru in place of Rh, with one Rh vacancy, at the boundary, relaxed in r²SCAN", "cell_A": [[10.7498, 0.0, 0.0], [5.3749, 11.4019, 0.0], [0.0, 0.0, 24.5042]], "boundary_at_z_A": 12.25, "symbols": "Rh Rh Rh Rh Rh Rh Rh Rh Rh Rh Rh Rh Rh Rh Rh Rh Rh Rh Rh Rh Rh Rh Rh Rh Rh Rh Rh Rh Rh Rh Rh Rh Rh Rh Rh Rh Rh Rh Rh Rh Rh Rh Rh Rh Rh Rh Rh Rh Rh Rh Rh Rh Rh Rh Rh Rh Rh Rh Rh Rh Rh Rh Rh Rh Rh Rh Rh Rh Rh Rh Rh Rh Rh Rh Rh Rh Rh Rh Rh Rh Rh Rh Rh Rh Rh Rh Rh Rh Rh Rh Rh Rh Rh Rh Rh Rh Rh Rh Rh Rh Rh Rh Rh Rh Rh Rh Rh Rh Rh Rh Rh Rh Rh Rh Rh Rh Rh Rh Rh Rh Rh Rh Rh Rh Rh Rh Rh Rh Rh Rh Rh Rh Rh Rh Rh Rh Rh Rh Rh Rh Rh Rh Rh Rh Rh Rh Rh Rh Rh Rh Rh Rh Rh Rh Rh Rh Rh Rh Rh Rh Rh Rh Rh Rh Rh Rh Rh Rh Rh Rh Rh Rh Rh Rh Rh Rh Rh Rh Rh Rh Rh Rh Rh Rh Rh Rh Rh Rh Rh Rh Rh Rh Rh Rh Rh Rh Rh Rh Rh Rh Rh Rh Rh Rh Rh Rh Rh Rh Rh Rh Rh Rh Rh Rh Ru", "lowest_form_A": [[0.67, 2.84, 0.06], [0.67, 10.68, 0.66], [0.67, 6.33, 1.08], [2.02, 1.38, 1.73], [0.67, 7.08, 22.78], [2.02, 0.63, 23.42], [2.02, 4.98, 23.85], [2.02, 8.54, 24.44], [3.36, 2.84, 0.06], [3.36, 10.68, 0.66], [3.36, 6.33, 1.08], [4.7, 1.38, 1.73], [3.36, 7.08, 22.78], [4.7, 0.63, 23.42], [4.7, 4.98, 23.85], [4.7, 8.54, 24.44], [6.05, 2.84, 0.06], [6.05, 10.68, 0.66], [6.05, 6.33, 1.08], [7.39, 1.38, 1.73], [6.05, 7.08, 22.78], [7.39, 0.63, 23.42], [7.39, 4.98, 23.85], [7.39, 8.54, 24.44], [8.73, 2.84, 0.06], [8.73, 10.68, 0.66], [8.73, 6.33, 1.08], [10.08, 1.38, 1.73], [8.73, 7.08, 22.78], [10.08, 0.63, 23.42], [10.08, 4.98, 23.85], [10.08, 8.54, 24.44], [2.02, 4.12, 2.23], [0.67, 8.62, 2.24], [0.67, 11.06, 3.2], [2.02, 6.62, 3.38], [0.67, 2.26, 3.85], [2.02, 9.16, 4.45], [0.67, 4.72, 4.66], [2.02, 0.38, 5.34], [0.67, 7.22, 5.64], [2.02, 2.85, 6.14], [0.67, 9.88, 6.63], [2.02, 5.32, 6.94], [0.67, 0.97, 7.62], [2.02, 7.94, 7.82], [0.67, 3.43, 8.42], [2.02, 10.48, 8.89], [0.67, 6.05, 9.08], [0.67, 8.46, 10.03], [2.01, 1.57, 10.04], [2.02, 4.33, 10.55], [0.67, 10.76, 11.18], [0.67, 2.84, 12.18], [2.02, 8.54, 12.32], [2.01, 0.71, 12.9], [2.02, 5.06, 13.3], [0.67, 10.03, 13.97], [0.67, 7.27, 14.45], [2.01, 2.78, 14.48], [2.01, 0.33, 15.44], [0.67, 4.78, 15.61], [2.02, 9.14, 16.08], [0.67, 2.23, 16.68], [2.02, 6.68, 16.89], [0.67, 11.03, 17.57], [2.02, 4.18, 17.86], [0.67, 8.55, 18.36], [2.02, 1.52, 18.87], [0.67, 6.08, 19.17], [2.02, 10.43, 19.84], [0.67, 3.47, 20.05], [2.01, 7.97, 20.66], [0.67, 0.92, 21.12], [2.02, 5.36, 21.3], [2.02, 2.92, 22.26], [0.67, 9.82, 22.28], [4.7, 4.12, 2.23], [3.36, 8.62, 2.24], [3.36, 11.06, 3.2], [4.7, 6.62, 3.38], [3.36, 2.27, 3.85], [4.7, 9.16, 4.45], [3.36, 4.72, 4.67], [4.7, 0.38, 5.34], [3.36, 7.22, 5.64], [4.71, 2.84, 6.14], [3.36, 9.87, 6.63], [4.71, 5.32, 6.94], [3.35, 0.97, 7.62], [4.71, 7.93, 7.82], [3.37, 3.43, 8.43], [4.71, 10.46, 8.89], [3.36, 6.04, 9.06], [3.37, 8.47, 10.03], [4.7, 1.57, 10.04], [4.72, 4.38, 10.56], [3.36, 10.76, 11.18], [3.34, 6.42, 11.58], [3.36, 2.85, 12.19], [4.73, 8.46, 12.33], [4.7, 0.72, 12.9], [3.37, 10.02, 13.95], [3.36, 7.28, 14.48], [4.71, 2.8, 14.47], [4.7, 0.34, 15.43], [3.36, 4.79, 15.6], [4.7, 9.13, 16.09], [3.36, 2.24, 16.68], [4.7, 6.68, 16.9], [3.36, 11.02, 17.57], [4.71, 4.18, 17.86], [3.36, 8.55, 18.37], [4.7, 1.52, 18.87], [3.36, 6.08, 19.17], [4.7, 10.43, 19.85], [3.36, 3.46, 20.05], [4.7, 7.97, 20.66], [3.36, 0.92, 21.13], [4.7, 5.36, 21.3], [4.7, 2.92, 22.26], [3.36, 9.82, 22.28], [7.39, 4.12, 2.23], [6.05, 8.62, 2.24], [6.05, 11.06, 3.2], [7.39, 6.62, 3.38], [6.05, 2.26, 3.85], [7.39, 9.16, 4.45], [6.05, 4.72, 4.66], [7.39, 0.38, 5.34], [6.05, 7.22, 5.63], [7.39, 2.84, 6.14], [6.05, 9.87, 6.63], [7.38, 5.32, 6.94], [6.05, 0.98, 7.61], [7.38, 7.93, 7.82], [6.05, 3.44, 8.46], [7.38, 10.46, 8.89], [6.05, 6.05, 9.12], [6.05, 8.42, 10.04], [7.39, 1.57, 10.04], [7.38, 4.38, 10.56], [6.05, 10.71, 11.21], [4.75, 5.13, 13.27], [6.05, 2.86, 12.18], [7.36, 8.46, 12.33], [7.39, 0.72, 12.9], [7.35, 5.13, 13.27], [6.05, 10.0, 13.96], [6.05, 7.26, 14.45], [7.39, 2.8, 14.47], [7.4, 0.34, 15.43], [6.05, 4.8, 15.59], [7.39, 9.13, 16.09], [6.05, 2.24, 16.68], [7.39, 6.68, 16.9], [6.05, 11.02, 17.57], [7.39, 4.18, 17.86], [6.05, 8.55, 18.37], [7.39, 1.52, 18.87], [6.05, 6.08, 19.17], [7.39, 10.43, 19.85], [6.05, 3.46, 20.05], [7.39, 7.97, 20.66], [6.05, 0.92, 21.12], [7.39, 5.36, 21.3], [7.39, 2.92, 22.26], [6.05, 9.82, 22.27], [10.08, 4.12, 2.23], [8.73, 8.62, 2.24], [8.73, 11.06, 3.2], [10.08, 6.62, 3.38], [8.73, 2.27, 3.85], [10.08, 9.16, 4.45], [8.73, 4.72, 4.67], [10.08, 0.38, 5.34], [8.73, 7.22, 5.64], [10.07, 2.85, 6.14], [8.73, 9.87, 6.63], [10.08, 5.32, 6.94], [8.74, 0.97, 7.62], [10.08, 7.94, 7.82], [8.73, 3.43, 8.43], [10.08, 10.48, 8.89], [8.73, 6.04, 9.06], [8.72, 8.47, 10.03], [10.08, 1.57, 10.03], [10.08, 4.33, 10.55], [8.73, 10.76, 11.18], [8.75, 6.42, 11.58], [8.73, 2.85, 12.19], [10.08, 8.54, 12.32], [10.08, 0.71, 12.9], [10.07, 5.06, 13.3], [8.72, 10.02, 13.95], [8.74, 7.28, 14.48], [10.08, 2.78, 14.48], [10.08, 0.33, 15.44], [8.73, 4.79, 15.6], [10.08, 9.14, 16.08], [8.73, 2.24, 16.68], [10.08, 6.68, 16.89], [8.74, 11.02, 17.57], [10.07, 4.18, 17.86], [8.73, 8.55, 18.37], [10.08, 1.52, 18.87], [8.74, 6.08, 19.17], [10.08, 10.43, 19.84], [8.73, 3.47, 20.05], [10.08, 7.97, 20.66], [8.73, 0.92, 21.13], [10.08, 5.36, 21.3], [10.08, 2.92, 22.26], [8.73, 9.82, 22.28], [0.67, 6.4, 11.6]], "top_of_the_easiest_route_A": [[0.67, 2.84, 0.06], [0.67, 10.68, 0.66], [0.67, 6.33, 1.08], [2.02, 1.38, 1.73], [0.67, 7.08, 22.78], [2.02, 0.63, 23.42], [2.02, 4.98, 23.85], [2.02, 8.54, 24.44], [3.36, 2.84, 0.06], [3.36, 10.68, 0.66], [3.36, 6.33, 1.08], [4.7, 1.38, 1.73], [3.36, 7.08, 22.78], [4.7, 0.63, 23.42], [4.7, 4.98, 23.85], [4.7, 8.54, 24.44], [6.05, 2.84, 0.06], [6.05, 10.68, 0.66], [6.05, 6.33, 1.08], [7.39, 1.38, 1.73], [6.05, 7.08, 22.78], [7.39, 0.63, 23.42], [7.39, 4.98, 23.85], [7.39, 8.54, 24.44], [8.73, 2.84, 0.06], [8.73, 10.68, 0.66], [8.73, 6.33, 1.08], [10.08, 1.38, 1.73], [8.73, 7.08, 22.78], [10.08, 0.63, 23.42], [10.08, 4.98, 23.85], [10.08, 8.54, 24.44], [2.01, 4.12, 2.22], [0.67, 8.63, 2.24], [0.67, 11.07, 3.2], [2.01, 6.62, 3.37], [0.67, 2.28, 3.85], [2.01, 9.17, 4.44], [0.66, 4.73, 4.66], [2.01, 0.37, 5.35], [0.65, 7.22, 5.61], [2.01, 2.87, 6.14], [0.65, 9.92, 6.63], [1.98, 5.35, 6.95], [0.68, 1.0, 7.62], [2.0, 8.01, 7.69], [0.68, 3.49, 8.42], [2.01, 10.5, 8.88], [2.32, 6.22, 9.33], [0.7, 8.35, 9.96], [2.02, 1.52, 10.05], [2.01, 4.17, 10.59], [0.68, 10.66, 11.18], [0.65, 2.81, 12.2], [2.02, 8.53, 12.31], [2.02, 0.69, 12.91], [2.02, 5.07, 13.32], [0.68, 10.0, 13.96], [0.68, 7.25, 14.43], [2.02, 2.77, 14.48], [2.02, 0.32, 15.44], [0.68, 4.77, 15.62], [2.02, 9.12, 16.09], [0.68, 2.22, 16.68], [2.02, 6.66, 16.9], [0.68, 11.01, 17.57], [2.02, 4.17, 17.87], [0.68, 8.54, 18.37], [2.02, 1.52, 18.87], [0.68, 6.07, 19.17], [2.02, 10.42, 19.85], [0.68, 3.46, 20.06], [2.02, 7.96, 20.66], [0.67, 0.92, 21.13], [2.02, 5.36, 21.3], [2.02, 2.92, 22.26], [0.67, 9.82, 22.28], [4.7, 4.12, 2.23], [3.36, 8.63, 2.24], [3.36, 11.06, 3.2], [4.7, 6.62, 3.37], [3.35, 2.27, 3.85], [4.7, 9.17, 4.45], [3.35, 4.73, 4.66], [4.69, 0.4, 5.33], [3.36, 7.22, 5.62], [4.69, 2.87, 6.14], [3.36, 9.9, 6.63], [4.66, 5.34, 6.96], [3.36, 1.01, 7.63], [4.67, 7.89, 7.82], [3.34, 3.52, 8.42], [4.7, 10.47, 8.88], [3.38, 8.45, 9.99], [4.71, 1.59, 10.03], [4.69, 4.37, 10.51], [3.37, 10.73, 11.17], [3.39, 6.4, 11.62], [3.39, 2.82, 12.2], [4.72, 8.54, 12.31], [4.72, 0.69, 12.89], [4.72, 5.05, 13.33], [3.36, 10.01, 13.97], [3.37, 7.27, 14.49], [4.71, 2.76, 14.49], [4.71, 0.32, 15.44], [3.37, 4.77, 15.62], [4.71, 9.12, 16.09], [3.37, 2.22, 16.69], [4.71, 6.67, 16.89], [3.36, 11.02, 17.57], [4.71, 4.17, 17.87], [3.36, 8.54, 18.38], [4.71, 1.52, 18.87], [3.36, 6.07, 19.17], [4.71, 10.42, 19.85], [3.36, 3.46, 20.06], [4.7, 7.96, 20.66], [3.36, 0.92, 21.13], [4.71, 5.36, 21.3], [4.7, 2.92, 22.26], [3.36, 9.82, 22.28], [7.39, 4.13, 2.28], [6.04, 8.63, 2.24], [6.05, 11.07, 3.2], [7.39, 6.63, 3.38], [6.04, 2.27, 3.85], [7.39, 9.17, 4.45], [6.04, 4.73, 4.66], [7.39, 0.4, 5.32], [6.04, 7.22, 5.63], [7.39, 2.86, 6.13], [6.04, 9.88, 6.64], [7.38, 5.33, 6.93], [6.04, 0.99, 7.61], [7.39, 7.93, 7.8], [6.03, 3.45, 8.41], [7.4, 10.46, 8.88], [6.04, 6.04, 9.05], [6.05, 8.46, 10.0], [7.39, 1.58, 10.02], [7.39, 4.32, 10.52], [6.05, 10.75, 11.17], [6.06, 6.41, 11.59], [6.04, 2.85, 12.16], [7.41, 8.54, 12.3], [7.39, 0.71, 12.88], [7.42, 5.07, 13.32], [6.06, 10.01, 13.97], [6.06, 7.27, 14.46], [7.4, 2.76, 14.47], [7.4, 0.33, 15.43], [6.06, 4.77, 15.61], [7.4, 9.12, 16.09], [6.06, 2.22, 16.69], [7.4, 6.67, 16.89], [6.05, 11.01, 17.57], [7.4, 4.17, 17.87], [6.05, 8.54, 18.37], [7.4, 1.52, 18.87], [6.05, 6.07, 19.17], [7.4, 10.42, 19.85], [6.05, 3.46, 20.06], [7.39, 7.96, 20.66], [6.05, 0.92, 21.13], [7.39, 5.36, 21.3], [7.39, 2.92, 22.26], [6.05, 9.82, 22.28], [10.08, 4.12, 2.22], [8.73, 8.63, 2.24], [8.73, 11.07, 3.2], [10.07, 6.62, 3.37], [8.74, 2.27, 3.85], [10.07, 9.17, 4.45], [8.73, 4.73, 4.66], [10.08, 0.38, 5.33], [8.73, 7.22, 5.63], [10.09, 2.86, 6.14], [8.74, 9.89, 6.64], [10.1, 5.34, 6.96], [8.74, 0.99, 7.6], [10.09, 7.9, 7.81], [8.75, 3.45, 8.4], [10.09, 10.47, 8.89], [8.73, 6.04, 9.03], [8.76, 8.46, 9.99], [10.08, 1.59, 10.03], [10.1, 4.36, 10.51], [8.74, 10.75, 11.17], [8.77, 6.4, 11.56], [8.74, 2.84, 12.16], [10.12, 8.5, 12.3], [10.07, 0.69, 12.9], [10.1, 5.07, 13.29], [8.75, 10.0, 13.96], [8.74, 7.28, 14.48], [10.08, 2.77, 14.48], [10.08, 0.32, 15.44], [8.74, 4.77, 15.61], [10.09, 9.12, 16.09], [8.74, 2.22, 16.69], [10.08, 6.66, 16.89], [8.74, 11.01, 17.57], [10.08, 4.17, 17.87], [8.74, 8.54, 18.37], [10.08, 1.52, 18.87], [8.74, 6.07, 19.17], [10.08, 10.42, 19.85], [8.74, 3.46, 20.06], [10.08, 7.96, 20.66], [8.74, 0.92, 21.13], [10.08, 5.36, 21.3], [10.08, 2.92, 22.26], [8.74, 9.82, 22.28], [0.72, 6.34, 11.49]]}, "notes_on_the_results": {"doubts": ["For Ru as an interstitial, or on a site beside an interstitial Rh atom, at the boundary: its highest hop along [22-1] moves 6 atoms at once, by 9.8 Å in all, in a cell only 10.7 Å wide, so its barrier may depend on that width.", "For Ru in place of Rh, with one Rh vacancy, in the perfect crystal: the final single point at its highest point in any direction is magnetic, which lowers it by 0.15 eV in r²SCAN, and it wasn't relaxed in that state."]}, "run_times": ["search for forms and paths on the learned potential PET-MAD, 19 runs (107 to 217 atoms): 2 to 3,655 s each on 8 vCPUs (AMD EPYC, Intel Xeon).", "search for forms and paths on the learned potential PET-MAD, 2 runs (215 to 217 atoms): 2,091 to 14,352 s each on 16 vCPUs (AMD EPYC, Intel Xeon).", "force constants on the learned potential PET-MAD, from which DFT's optimiser starts, 27 runs (215 to 217 atoms): 64 to 379 s each on 8 vCPUs (AMD EPYC, Intel Xeon).", "r²SCAN relaxations of forms, paths and saddles in the DFT code, 30 runs (215 to 217 atoms): 16 to 392 s each on one H100.", "r²SCAN single point, with a search for lower electronic states, in the DFT code, 27 runs (215 to 217 atoms): 83 to 114 s each on one H100.", "PBEsol stresses of the perfect crystal, for its lattice, in the DFT code (1 atoms): 6 s on 16 vCPUs (AMD EPYC).", "PBEsol single point, with a search for lower electronic states, in the DFT code, 11 runs (215 to 217 atoms): 36 to 49 s each on one H100.", "RPBE stresses of the perfect crystal, for its lattice, in the DFT code (1 atoms): 5 s on 16 vCPUs (AMD EPYC).", "RPBE single point, with a search for lower electronic states, in the DFT code, 11 runs (215 to 217 atoms): 39 to 51 s each on one H100.", "r²SCAN single point, with a search for lower electronic states, in the DFT code, 2 runs (108 to 216 atoms): 39 to 89 s each on one H200.", "PBEsol single point, with a search for lower electronic states, in the DFT code (216 atoms): 39 s on one H200.", "RPBE single point, with a search for lower electronic states, in the DFT code (216 atoms): 42 s on one H200.", "r²SCAN relaxations of forms, paths and saddles in the DFT code, 6 runs (107 to 108 atoms): 170 to 867 s each on 8 vCPUs (AMD EPYC, Intel Xeon).", "r²SCAN single point, with a search for lower electronic states, in the DFT code, 6 runs (107 to 108 atoms): 379 to 573 s each on 16 vCPUs (AMD EPYC, Intel Xeon).", "PBEsol single point, with a search for lower electronic states, in the DFT code, 5 runs (107 to 108 atoms): 139 to 651 s each on 8 vCPUs (AMD EPYC, Intel Xeon).", "RPBE single point, with a search for lower electronic states, in the DFT code, 5 runs (107 to 108 atoms): 259 to 715 s each on 8 vCPUs (AMD EPYC, Intel Xeon)."]}